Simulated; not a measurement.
{"formula": "Zr2Mn5B4", "space_group": "Fmmm", "property": "electric field gradients and quadrupole couplings", "method": {"name": "r²SCAN", "program": "dft", "known_error": "In our tests on 74 crystals, none a known magnet or with a U, 83 quadrupole couplings lay typically 10% from the measured ones, but small ones can be far off, and in four salts with nearly degenerate d orbitals Fe's Mössbauer splittings were mostly 1.6 to 3 times too large."}, "notes": ["The gradients are for atoms at rest. Vzz is the tensor's principal value of largest size. A coupling is the size of eQVzz/h, for the isotope's tabulated quadrupole moment Q (Stone, IAEA, INDC(NDS)-0833, 2021). A site's number counts its element's sites in the structure's order.", "The gradients are those of the magnetic state, whose order, uneven filling of the orbitals or slight distortion can give a site a gradient or an asymmetry that the structure's symmetry forbids. Where it makes a site's atoms differ, the largest is given. An NQR line leaves out the hyperfine field of that order, which would split it.", "The remaining notes are on the crystal's structure and ground state.", "r²SCAN can give a metal moments that are too large, or that the real one lacks, and can choose the wrong order.", "r²SCAN's large moments on Mn made several metals' volumes over 5% too large in our tests."], "caution": "Some of these results are doubtful; see the notes after them.", "structure": {"cell": {"a": 4.841, "b": 9.208, "c": 11.358}, "sites": [["Zr", "8i", 0, 0, 0.3573], ["Mn", "4a", 0, 0, 0], ["Mn", "8e", 0.25, 0.25, 0], ["Mn", "8f", 0.25, 0.25, 0.25], ["B", "16m", 0, 0.1194, 0.1445]], "relaxed_in": "r²SCAN", "starting_structure": "a guess, made by putting other elements into a known structure and scaling its cell"}, "values": {"sites": {"Zr": {"Vzz_1e21_V_per_m2": -2.84, "asymmetry": 0.51, "isotope": "91Zr", "quadrupole_coupling_size_MHz": 12.1, "highest_NQR_line_MHz": 3.47}, "Mn1": {"Vzz_1e21_V_per_m2": 6.4, "asymmetry": 0.75, "isotope": "55Mn", "quadrupole_coupling_size_MHz": 51.1, "highest_NQR_line_MHz": 14.1}, "Mn2": {"Vzz_1e21_V_per_m2": -4.21, "asymmetry": 0.14, "isotope": "55Mn", "quadrupole_coupling_size_MHz": 33.6, "highest_NQR_line_MHz": 10.0}, "Mn3": {"Vzz_1e21_V_per_m2": 3.9, "asymmetry": 0.44, "isotope": "55Mn", "quadrupole_coupling_size_MHz": 31.1, "highest_NQR_line_MHz": 9.01}, "B": {"Vzz_1e21_V_per_m2": 1.33, "asymmetry": 0.9, "Vzz_axis": "at 87° to its shortest bond (to Mn)", "isotope": "11B", "quadrupole_coupling_size_MHz": 1.31, "highest_NQR_line_MHz": 0.738}}}, "ground_state": {"method": "r²SCAN", "program": "dft", "energy_above_hull_meV_per_atom": 226, "magnetic_order": "antiferromagnetic"}, "notes_on_the_results": {"notes": ["By Löwdin's projections, B's p orbital along the axis of Vzz holds 0.84 electrons, and the two across it 1.00 each on average. These counts move charge from anions to cations, so they compare only between sites with like neighbours, and to about 0.03 electron. In our tests an imbalance of under 0.2 electron followed the gradient poorly.", "At Zr, Mn1, Mn2 and Mn3, a coarser mesh of k-points may change the gradient by up to a quarter, or by 0.04 × 10²¹ V/m² where it is small.", "Where the asymmetry is near 1, Vzz's sign and axis say little.", "The remaining notes are on the crystal's structure and ground state.", "The crystal's relaxation moved far from the starting structure."]}, "run_times": {"this_property": ["r²SCAN single point with electric field gradients, 2 runs (22 atoms, spin-polarised): 31 s (360 k-points) and 60 s (864 k-points) on 16 vCPUs (AMD EPYC).", "r²SCAN single point (22 atoms, 360 k-points, spin-polarised): 32 s on 16 vCPUs (AMD EPYC).", "Together these used 33 vCPU-minutes."]}}